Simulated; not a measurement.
{"step": "CH3OH* → CH3* + OH*", "face": "Ir(100)", "about": "Part of a network of reactions for the thermal atomic layer deposition of Ir on itself. The slab was cut from the crystal at rev-vdW-DF2's lattice (a = 3.859 Å), and is 7.7 Å thick, with its lowest 60% of atoms held. In rev-vdW-DF2 its surface energy is 22% above that of the lowest face that was tried, (111). In rev-vdW-DF2's tests of this slab with Cl, CO and an adatom, a finer k-mesh than the energies' moved an energy of adsorption by up to 0.009 eV (0.5%), a wider cell (where the site was the same) by 0.02 eV (0.9%), and more held layers by 0.06 eV (3.3%), where the percentages are of those energies' mean size. This face is as it was cut. A real clean Ir(100) takes on a denser, nearly hexagonal top layer, which many adsorbates undo, and which wasn't calculated.", "method": "Plane-wave PAW DFT in our DFT code. rev-vdW-DF2 made the structures and vibrations, from starts that learned potentials proposed, and r²SCAN+rVV10, optB88-vdW and RPBE are single points on those structures. optB88-vdW is close kin to rev-vdW-DF2, so their agreement shows little, and RPBE has no dispersion, so it binds large fragments too weakly. A star marks what is adsorbed. Each fragment is alone in its cell on a clean face, where a film that grows is crowded and rough. Energies are electronic, with no zero-point energy unless they say so. The slab is Ir80, with its lowest 48 atoms held, in a cell of 1.19 nm² by 25 Å, with a dipole correction. Its k-mesh is 2×2 shifted for structures and 3×3 shifted for energies, which are extrapolated from a Gaussian smearing of 0.2 eV. Each energy had a search for lower electronic states. rev-vdW-DF2's also tested for a magnet, and the other methods have spin only where it found one. Wavenumbers are with the slab held still, so by the reduced mass the stretch of a bond to one of its atoms is too low, by up to about half where that atom is much the lighter. Reactants and products are each at their lowest found, and apart, from runs that aren't among those timed here. Free molecules and solids were relaxed in rev-vdW-DF2 too, in cells and meshes of their own, and each method has one cutoff for them and the slab. Atoms count as bonded within 1.22 times the sum of their covalent radii plus 0.1 Å, and hollows of different stacking aren't told apart.", "search": "The learned potential PET-MAD began 18 scans and 40 guesses with the bonds half made, and refined the lowest, which it also tried at 24 other places. Another learned potential climbed from 32 copies of the lowest tops. DFT tried 4 of the lowest paths, and a lower one may exist. Moves between sites and conformers are taken to be faster than the step. One calculator jumped between all these structures, which is the likely cause of any warning on its trajectory's energy.", "known_errors": ["Against 15 barriers of small molecules on Ru, Rh, Ir and NiAl, derived from measurements (three are those of functionals that match molecular beams, one of them RPBE), the mean absolute error was 0.41 eV (46% of the mean size) in rev-vdW-DF2, 0.50 (55%) in r²SCAN+rVV10, 0.35 (39%) in optB88-vdW and 0.16 (18%) in RPBE. On average rev-vdW-DF2 put the 7 from the gas 0.56 eV (77%) too low, the 5 splittings on the surface 0.29 eV (31%) too low and the 3 recombinations 0.28 eV (22%) too high. In rev-vdW-DF2, 29 differences between them of over 0.2 eV (0.87 on average) were 58% off, and 86% had the right sign. So rev-vdW-DF2 missed our pass mark (0.2 eV and 25%, with differences under 50% off and 85% right in sign). RPBE met it. Trends between faces are barely tested. No measured case had a halogen, a precursor or a large ligand, or was on Mo or a silicide.", "A random 162 steps were searched again on PET-MAD alone, about three times as hard and from another seed. In rev-vdW-DF2 its top was over 0.1 eV lower (about 14% of a typical barrier) in 24, and that much higher in 11. Only 10 of the lower ones were converged saddles that lead to the products, and those were at most 0.5 eV lower.", "As a test of the program alone, VASP made r²SCAN+rVV10 single points on the same structures for 1099 steps of smaller fragments without spin. Its barriers differed from our DFT code's by a mean 0.004 eV (0.6% of their mean size), and by at most 0.03."], "outcome": "The top is a saddle that was converged on DFT's forces, with a negative curvature along its mode. DFT relaxations from its two sides gave the structures before and after it. Those could stop at 0.05 eV/Å, so either may be a shelf and no true minimum.", "top_above_the_reactants_eV": {"rev-vdW-DF2": 1.56, "r²SCAN+rVV10": 1.53, "optB88-vdW": 1.53, "RPBE": 1.69, "range": "0.16 eV, 10% of their mean size (0.03 eV without RPBE)"}, "top_above_the_free_molecule_eV": {"rev-vdW-DF2": 0.8, "r²SCAN+rVV10": 0.6, "optB88-vdW": 0.75, "RPBE": 1.56, "range": "0.96 eV, 104% of their mean size (0.20 eV without RPBE)", "signs": "agree"}, "reaction_energy_eV": {"rev-vdW-DF2": -0.68, "r²SCAN+rVV10": -0.88, "optB88-vdW": -0.61, "RPBE": -0.44, "range": "0.44 eV, 67% of their mean size (0.27 eV without RPBE)", "signs": "agree"}, "rates": {"about": "By transition-state theory, at kT/h over the highest in free energy of the top and the two sides, with no tunnelling, diffusion or count of equivalent paths. Where two fragments meet, a constant is per site, and is to be multiplied by both coverages. The adsorbate's atoms vibrate harmonically on a rigid slab, with imaginary modes and those under 50 cm⁻¹ raised to that, which understates the entropy of what is loosely bound.", "°C": [200, 300, 400], "forward": {"rev-vdW-DF2_zero_point_change_to_the_top_eV": -0.15, "rev-vdW-DF2_prefactor_over_the_top_at_300_°C_per_s": "8.1e+12", "log10_rate_constant_per_s": {"rev-vdW-DF2": [-2.2, 0.6, 2.5], "r²SCAN+rVV10": [-1.9, 0.8, 2.7], "optB88-vdW": [-1.9, 0.8, 2.7], "RPBE": [-3.6, -0.6, 1.5], "range": [1.7, 1.4, 1.2], "range_without_RPBE": [0.3, 0.2, 0.2]}}, "backward": {"rev-vdW-DF2_zero_point_change_to_the_top_eV": -0.02, "rev-vdW-DF2_prefactor_over_the_top_at_300_°C_per_s": "1.4e+14", "log10_rate_constant_per_s": {"rev-vdW-DF2": [-9.6, -5.4, -2.4], "r²SCAN+rVV10": [-11.5, -6.9, -3.7], "optB88-vdW": [-8.5, -4.5, -1.6], "RPBE": [-8.4, -4.4, -1.5], "range": [3.1, 2.5, 2.2], "range_without_RPBE": [3.0, 2.4, 2.1]}}, "from_the_gas": {"about": "Of an ideal gas that is trapped at every collision, and then either leaves or takes this step, on 15 sites a nm².", "collisions_per_site_and_s_at_10_Pa": [14000.0, 13000.0, 12000.0], "log10_chance_per_collision": {"rev-vdW-DF2": [-11.0, -9.5, -8.4], "r²SCAN+rVV10": [-8.8, -7.7, -6.9], "optB88-vdW": [-10.4, -9.0, -8.0], "RPBE": [-19.1, -16.2, -14.1], "range": [10.3, 8.5, 7.2], "range_without_RPBE": [2.2, 1.8, 1.5]}}}, "in_rev-vdW-DF2": {"apart": {"CH3OH*": "O to 1 Ir", "CH3*": "C to 2 Ir; H to 1 Ir", "OH*": "O to 2 Ir"}, "along_the_path": {"before": {"eV_against_the_top_on_the_structures_mesh": -1.57, "parting_C1–O5_Å": 1.45, "bonded": "O to 1 Ir"}, "top": {"eV_against_the_top_on_the_structures_mesh": 0.0, "parting_C1–O5_Å": 2.18, "bonded": "O to 2 Ir"}, "after": {"eV_against_the_top_on_the_structures_mesh": -2.29, "parting_C1–O5_Å": 3.21, "bonded": "C to 1 Ir; O to 2 Ir"}}, "at_the_top": {"bonds_to_the_slab_Å": {"O5–Ir(s)": [2.15, 2.17]}, "own_bonds_Å": {"C1–H2": 1.09, "C1–H3": 1.09, "C1–H4": 1.09, "O5–H6": 0.98}, "bader_charge_e": -0.16, "bader_charges_e": {"C1": 0.01, "H2": 0.07, "H3": 0.09, "H4": 0.08, "O5": -0.95, "H6": 0.56}, "work_function_eV": {"clean": 5.81, "with_it": 5.04}, "d_band_centre_of_the_bonded_atoms_when_clean_eV": -2.02, "moment_of_the_cell_μB": 0.32, "largest_move_of_a_slab_atom_Å": 0.1, "wavenumbers_cm-1": "464i 58 78 113 186 274 340 492 626 720 774 929 1343 1358 2989 3148 3199 3493", "structure_Å": "C1 0.00 0.00 2.89; H2 0.45 0.73 3.56; H3 -1.07 -0.21 2.96; H4 0.65 -0.79 2.51; O5 -0.32 1.76 1.64; H6 -0.31 2.57 2.20; Ir(s) -1.78 1.98 0.06; Ir(s) 1.10 1.99 0.05"}}, "notes": ["No barrier was sought between the gas and its adsorbed state."], "run_times": ["a search for a fragment's poses with the learned potential PET-MAD (86 atoms): 220 s on 16 vCPUs (AMD EPYC).", "a search for a step's saddles with the learned potential PET-MAD (86 atoms): 1,705 s on 16 vCPUs (Intel Xeon).", "rev-vdW-DF2 search for a saddle and its ends in our DFT code, with the learned potential PET-MAD choosing the steps, 2 runs (86 atoms): 842 to 6,800 s each on 16 vCPUs (AMD EPYC).", "rev-vdW-DF2 relaxation of a slab in our DFT code (80 atoms): 58 s on 16 vCPUs (Intel Xeon).", "rev-vdW-DF2 single point on a slab in our DFT code, with a search for lower electronic states, 3 runs (80 to 86 atoms): 29 to 641 s each on 16 vCPUs (AMD EPYC).", "r²SCAN+rVV10 single point on a slab in our DFT code, with a search for lower electronic states, 2 runs (80 to 86 atoms): 193 to 672 s each on 16 vCPUs (AMD EPYC).", "optB88-vdW single point on a slab in our DFT code, with a search for lower electronic states, 2 runs (80 to 86 atoms): 49 to 435 s each on 16 vCPUs (AMD EPYC).", "RPBE single point on a slab in our DFT code, with a search for lower electronic states, 2 runs (80 to 86 atoms): 56 to 302 s each on 16 vCPUs (AMD EPYC).", "searches for saddles and their ends with a learned potential, and not DFT (86 atoms): 27 s on one shared H100.", "rev-vdW-DF2 force constants of an adsorbate by finite differences in our DFT code (86 atoms): 640 s on 16 vCPUs (AMD EPYC)."]}